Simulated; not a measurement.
{"formula": "K3AtBr2", "space_group": "P-3m1", "property": "refractive index and optical absorption", "method": {"name": "r²SCAN+rVV10 by independent particles, moved to HSE06's gap, without excitons, local fields, phonons or spin–orbit coupling", "program": "dft", "known_error": "In our tests on 54 crystals with direct gaps over 1.2 eV, it missed the refractive index measured below the gap by 3% on average, while Abbe numbers were about a quarter too high, and absorption near the edge was often only half the measured."}, "notes": ["If p, d or f levels of At form a band edge, spin–orbit coupling mixes them, which can shrink the spread between polarisations.", "The onsets rest on HSE06's gap, which is too narrow in such halides, and leave out excitons, which lower a real edge and so take back part of that error. In our tests on five, that gap lay from 1.5 eV under the measured edge of absorption to 0.3 above it.", "The remaining notes are on the crystal's structure and ground state.", "Nearly all the compounds of At from which the hull is built are copies of like elements' compounds, so a missing competing phase is likelier than usual.", "Spin–orbit coupling, left out unless a result names it, is strong in At. In our r²SCAN tests it raised four astatides' formation energies by 0.2 eV per At atom, lowered KAtF₄'s by as much, and narrowed the astatides' gaps by up to 0.9 eV.", "The gap in r²SCAN+rVV10 is typically 20 to 30% too narrow, by our tests.", "With spin–orbit coupling a gap in r²SCAN+rVV10 is usually too narrow, so it needn't be nearer the real one than the gap without."], "caution": "Some of these results are doubtful; see the notes after them.", "structure": {"cell": {"a": 4.77, "c": 11.718}, "sites": [["K", "1a", 0, 0, 0], ["K", "2d", "1/3", "2/3", 0.3105], ["At", "1b", 0, 0, 0.5], ["Br", "2d", "1/3", "2/3", 0.8448]], "relaxed_in": "r²SCAN+rVV10", "starting_structure": "a guess, made by putting other elements into another crystal's structure, with its cell estimated from like compounds, by learned potentials and a fit to DFT's volumes"}, "values": {"refractive_index_at_long_wavelengths": 1.7, "electronic_permittivity": 2.89, "refractive_index_at_589_nm": 1.74, "birefringence_at_long_wavelengths": 0.002, "birefringence_at_589_nm": 0.001, "abbe_number": 27, "onset_of_direct_absorption_at_1_per_μm_eV": 4.13, "onset_above_band_gap_eV": 0.08, "onset_of_direct_absorption_at_10_per_μm_eV": 5.66, "direct_absorption_at_589_nm_per_μm": 0, "efficiency_of_an_ideal_solar_cell_0.5_μm_thick_by_direct_absorption_percent": 0.0}, "ground_state": {"method": "r²SCAN+rVV10", "program": "dft", "energy_above_hull_meV_per_atom": 9, "magnetic_order": "none"}, "notes_on_the_results": {"notes": ["Every transition is moved up by 0.45 eV, which makes the least direct gap 4.05 eV, as in HSE06. That is also its band gap.", "The transition across r²SCAN+rVV10's least direct gap, at Γ, is allowed: its Kane energy 2|p|²/m is 2.25 eV, as a mean over polarisations (3.4 across c and 0.00 along c). That is summed over the 2 transitions within about 0.03 eV of the lowest.", "Some polarisation reaches 1 per μm at 4.09 eV, and at 4.83 eV all of them do, a spread of 0.74 eV. By axis, it is first reached at 4.09 eV across c and 4.83 eV along c.", "Up to 11 eV, the mean ε₂, smoothed by 0.1 eV, has peaks of 4.1 at 7.6 eV, 3.8 at 8.4 eV and 4.0 at 9.0 eV.", "Spin–orbit coupling, which is left out, narrows the least direct gap by 0.91 eV, and may move the onsets by as much. A solar cell's efficiency could be far from this one."]}, "run_times": {"this_property": ["HSE06 single point with band energies (6 atoms, 36 k-points, bands at 2 k-points): 13 s on 16 vCPUs (AMD EPYC).", "r²SCAN+rVV10 single point with independent-particle optics, 2 runs (6 atoms, 72 k-points): 13 s (1 k-point for the optics, 19 empty bands) and 3.6 min (40 empty bands, k·p interpolation between the k-points) on 4 vCPUs (Intel Xeon).", "Together these used 19 vCPU-minutes."]}}